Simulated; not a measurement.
{"formula": "BeAl2S4", "space_group": "I-42m", "property": "lattice thermal conductivity", "of": {"temperature_K": 300}, "method": {"name": "the phonons' Boltzmann equation with three-phonon, four-phonon and isotope scattering, and wave-like tunnelling between branches, on forces from r²SCAN", "program": "The DFT code, phono3py 4.13 and FourPhonon 1.3, with our own scripts for the force constants", "known_error": "In our test of r²SCAN near 300 K on 44 crystals that are bonded in three dimensions, it lay typically 13% above single crystals' measured values and 50% above polycrystals', and one in ten was off by a factor of 2."}, "notes": ["The conductivity is a mean over directions, for the perfect lattice as it is at 0 K, whether or not that survives to this temperature.", "The force constants were fitted to the forces in 148 randomly displaced supercells, with Born charges found by perturbation theory with r²SCAN.", "The strongest bonds set the cubic forces' share, which says little of a loosely held atom.", "The carriers' medians are weighted by the heat that each mode carries, and that of the free path needn't be the product of the other two. These medians follow whichever modes still carry the heat, so more scattering can raise them.", "Branches are counted from the lowest at each wavevector.", "The phonons' mesh has 1,694 wavevectors, and a listed mode's share of the heat is that of all its equivalent wavevectors together. The modes nearest Γ also stand for the longer waves that the mesh misses, so their shares, and those of the lowest frequencies, depend on the mesh.", "The grains' walls are taken to scatter every phonon. The values by axis within one grain include tunnelling.", "The crystal is taken as perfectly ordered, and any mixing of its elements on one kind of site, as in a solid solution, would usually lower the conductivity, and greatly if their masses differ widely.", "Wavevectors q are in the reciprocal axes of the conventional cell.", "The remaining notes are on the crystal's structure and ground state.", "The gap in r²SCAN is typically 20 to 30% too narrow, by our tests."], "caution": "The crystal's structure or ground state is in some doubt; see the notes after the results.", "structure": {"cell": {"a": 5.167, "c": 10.083}, "sites": [["Be", "2a", 0, 0, 0], ["Al", "4d", 0, 0.5, 0.25], ["S", "8i", 0.2407, 0.2407, 0.1173]], "relaxed_in": "r²SCAN", "starting_structure": "a calculated one, made by putting other elements into a structure from the Materials Project or the Crystallography Open Database and relaxing it with the learned potential PET-OMat"}, "values": {"conductivity_W_per_m_K": 27, "conductivity_by_axis_W_per_m_K": {"a": 27, "b": 27, "c": 28}, "isotopically_pure_conductivity_W_per_m_K": 28, "conductivity_in_100_nm_grains_W_per_m_K": 12, "conductivity_by_axis_within_one_100_nm_grain_W_per_m_K": {"a": 12, "b": 12, "c": 13}, "frequency_below_which_heat_is_carried_in_100_nm_grains_cm-1": {"50%": 108, "90%": 203}, "percent_of_heat_by_the_lowest_three_branches_in_100_nm_grains": 71, "lattice_thermal_diffusivity_mm2_per_s": 16, "isochoric_heat_capacity_MJ_per_m3_K": 1.74, "heat_carriers": {"median_free_path_nm": 130, "median_speed_km_per_s": 3.9, "median_lifetime_ps": 30, "percent_of_heat_capacity_that_carries_half_the_heat": 1.6}, "frequency_below_which_heat_is_carried_cm-1": {"50%": 80, "90%": 173}, "percent_of_heat_by_frequency_cm-1": {"0 to 25": 4, "25 to 50": 19, "50 to 75": 22, "75 to 100": 20, "100 to 125": 14, "125 to 150": 7, "150 to 175": 4, "175 to 200": 4, "200 to 225": 2, "over 225": 3}, "percent_of_heat_by_branch": {"1": 31, "2": 27, "3": 26, "4": 2, "5": 2, "6": 3, "7 to 21": 8}, "modes_that_carry_the_most_heat": [{"branch": 3, "at": "q = (1/11, 0, 0)", "equivalent_wavevectors": 4, "frequency_cm-1": 37, "speed_km_per_s": 6.1, "lifetime_ps": 180, "percent_of_heat": 3.7}, {"branch": 3, "at": "q = (1/11, 0, 1/7)", "equivalent_wavevectors": 8, "frequency_cm-1": 53, "speed_km_per_s": 6.8, "lifetime_ps": 68, "percent_of_heat": 2.7}, {"branch": 2, "at": "q = (1/11, 0, 0)", "equivalent_wavevectors": 4, "frequency_cm-1": 28, "speed_km_per_s": 4.7, "lifetime_ps": 200, "percent_of_heat": 2.3}, {"branch": 3, "at": "q = (0, 0, 1/7)", "equivalent_wavevectors": 2, "frequency_cm-1": 31, "speed_km_per_s": 6.5, "lifetime_ps": 260, "percent_of_heat": 2.2}, {"branch": 1, "at": "q = (1/11, 0, 1/7)", "equivalent_wavevectors": 8, "frequency_cm-1": 24, "speed_km_per_s": 3.4, "lifetime_ps": 210, "percent_of_heat": 2.0}, {"branch": 2, "at": "q = (1/11, 0, 1/7)", "equivalent_wavevectors": 8, "frequency_cm-1": 37, "speed_km_per_s": 4.8, "lifetime_ps": 88, "percent_of_heat": 1.8}, {"branch": 1, "at": "q = (1/11, 0, 0)", "equivalent_wavevectors": 4, "frequency_cm-1": 26, "speed_km_per_s": 4.5, "lifetime_ps": 150, "percent_of_heat": 1.7}, {"branch": 3, "at": "q = (1/11, 1/11, 0)", "equivalent_wavevectors": 4, "frequency_cm-1": 59, "speed_km_per_s": 6.6, "lifetime_ps": 88, "percent_of_heat": 1.7}], "heat_capacity_weighted_anharmonic_linewidth_percent_of_frequency": 0.51, "cubic_forces_at_classical_thermal_displacements_percent_of_harmonic": 15, "four_phonon_percent_of_heat_carrying_phonons_scattering": 5, "tunnelling_percent_of_conductivity": 0}, "ground_state": {"method": "r²SCAN", "program": "dft", "energy_above_hull_meV_per_atom": 0, "magnetic_order": "none"}, "notes_on_the_results": {"notes": ["The conductivity would be 5% higher without four-phonon scattering, and 2% lower in the relaxation-time approximation.", "Our own correction for the longest sound waves, which phono3py's mesh samples poorly, gives 10% of the conductivity.", "By the fitted force constants, the lowest optical mode at Γ is 163 cm⁻¹, moving the atoms mostly perpendicular to c, with 78% of its kinetic energy on S and 20% on Al; and the lowest mode of the waves that double the cell, at q = (1/2, 0, 1/2), is 98 cm⁻¹, with 67% of its kinetic energy on S and 27% on Al. A mode can be low because its atoms are heavy, so these shares needn't show which atom is held most loosely.", "A separate calculation of its harmonic spectrum, by frozen waves, found no imaginary mode at its own wavevectors.", "The remaining notes are on the crystal's structure and ground state.", "Only estimates put some other structures of this formula higher, so one may still be lower. They rest partly on a stored DFT result in the DFT code's r²SCAN+rVV10, shifted by a fit to the scale of the DFT code's r²SCAN, and partly on a structure that a learned potential relaxed, and DFT didn't."]}, "run_times": {"this_property": ["Drawing of randomly displaced supercells: 1 s on 4 vCPUs (AMD EPYC).", "r²SCAN single point, 137 runs: from 5 s (28 atoms, 12 k-points) to 41 s (35 atoms, 12 k-points) on 4 vCPUs, summing to 32 min.", "r²SCAN single point, 15 runs (35 atoms): from 4 s to 14 s (both of those: 12 k-points) on 16 vCPUs, summing to 1.9 min.", "r²SCAN DFPT permittivity and Born charges with their ground state (7 atoms, 75 k-points, further k-points of its own for the field's response): 10 s on 4 vCPUs (Intel Xeon Platinum 8488C).", "phono3py and FourPhonon, phonon Boltzmann transport with three-phonon scattering and randomly sampled four-phonon processes, after a fit of force constants to given forces (7 atoms, 1,694 three-phonon q-points): 3.9 min on 16 vCPUs (AMD EPYC).", "Together these used 3.7 vCPU-hours."]}}